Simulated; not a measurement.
{"formula": "Na2CoAuO4", "space_group": "Amm2", "property": "magnetic ground state among collinear orders", "method": {"name": "r²SCAN+U (U = 2.3 eV on Co)", "program": "dft", "known_error": "On oxides and halides with a U in our tests, it told rightly whether a magnet has a net moment or is an antiferromagnet in 158 of 184, missed measured ordered moments by 0.3 μB on average, and gave an order to 10 of 11 that really have none. Its competing phases and elements may have used any of our builds. Put on one zero, their energies agreed within 0.13 meV per atom in nine of ten, but about one magnetic run in fifty ended in another state."}, "notes": ["The moments are spins alone, and a site's is that within a sphere whose radius is about 0.4 of its atom's shortest bond.", "A label such as O1 counts that element's sites, in the structure's order.", "The values with spin–orbit coupling rest on a further run, with no atom moved and the spins started along c. All the others leave it out.", "In our tests on oxides, the gap in r²SCAN with a U missed measured ones by 0.5 eV on average, and was about as often too wide as too narrow."], "caution": "Some of these results are doubtful; see the notes after them.", "values": {"magnetic_order": "antiferromagnetic", "kind_of_order_is_decided_in_this_method": true, "net_moment_μB_per_formula_unit": 0.0, "site_moments_μB": {"Co": [1.69, -1.69], "O1": [0.03, -0.03], "O2": [0.03, -0.03]}, "with_spin_orbit": {"sizes_of_spin_moments_μB": {"Co": 1.69}}, "without_it_on_the_same_k_points": {"sizes_of_spin_moments_μB": {"Co": 1.69}}, "list_of_orders": [{"order": "the ground state's order (spins opposed in all of the Co–Co pairs at 3.54 Å, all at 5.67 Å and half at 5.81 Å)", "energy_meV_per_magnetic_atom": -4.7}, {"order": "spins opposed in all of the Co–Co pairs at 3.54 Å, none at 5.67 Å and half at 5.81 Å", "energy_meV_per_magnetic_atom": -3.1}, {"order": "spins opposed in half of the Co–Co pairs at 3.54 Å, all at 5.67 Å and 3/4 at 5.81 Å", "energy_meV_per_magnetic_atom": -3.1}, {"order": "spins opposed in none of the Co–Co pairs at 3.54 Å, all at 5.67 Å and none at 5.81 Å", "energy_meV_per_magnetic_atom": -1.6}, {"order": "parallel spins", "energy_meV_per_magnetic_atom": 0}]}, "structure": {"cell": {"a": 5.669, "b": 3.542, "c": 11.061}, "sites": [["Na", "2a", 0, 0, 0], ["Na", "2b", 0.5, 0, 0.4326], ["Co", "2a", 0, 0, 0.7182], ["Au", "2b", 0.5, 0, 0.7124], ["O", "4c", 0.2254, 0, 0.5994], ["O", "4c", 0.2371, 0, 0.8315]], "relaxed_in": "r²SCAN+U (U = 2.3 eV on Co)", "starting_structure": "a calculated one from the Open Quantum Materials Database"}, "ground_state": {"method": "r²SCAN+U", "program": "dft", "energy_above_hull_meV_per_atom": 86}, "notes_on_the_results": {"notes": ["By their coarse meshes of k-points, the list's energies can be several meV off.", "Spins are opposed in all of the Co–Co pairs at 3.54 Å. The spins form alternating (111) layers, 2.9 Å apart.", "This is the lowest state found from 12 collinear starts. The list's distances and energies, per Co, are from rougher runs with fewer k-points, on the structure relaxed from parallel spins. With the full k-points, and relaxed only where that promised a gain, this state lies 4.7 meV per Co below parallel spins. Relaxing this order promised next to no gain, so its structure is the one to which the parallel start relaxed. The list leaves out further states, from −1.4 up.", "The electrons with a U may settle in several states, and this is the lowest that a search found in this cell. A run that starts from free atoms' orbitals, with high parallel spins, ends instead in another insulating state with moments of 2.9 μB. That lies 111 meV per atom above the lowest state that a search of the orbitals finds, with both on a starting guess that a learned potential had relaxed and DFT hadn't."]}}